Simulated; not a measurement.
{"subject": "a clean grain boundary", "material": "Rh (fcc)", "boundary": "Σ53 (720)[001] symmetric tilt boundary", "method": "Plane-wave PAW DFT in our DFT code, at 0 K, without vibrations or spin–orbit coupling. The cell is a periodic bicrystal of 96 atoms, with two equivalent boundaries about 13 Å apart. r²SCAN relaxed its atoms (to 0.01 eV/Å, from a shaken start in place of the program's test for saddles) and its third vector, with the other two held at r²SCAN's bulk lattice. The boundary's energy is the bicrystal's excess over the perfect crystal, on the same k-points in the plane. The work of separation is the energy to part one boundary into two faces in the same repeat, so it has no plastic work and no larger reconstruction. The faces are as the cut leaves them, and may keep part of the boundary. r²SCAN relaxed the faces on a coarser mesh, and their energy is on the bicrystal's. The values in PBEsol and RPBE are single points on r²SCAN's structures, scaled evenly to each method's own bulk volume. The bicrystal's mesh has 72 k-points, a Gaussian smearing of 0.15 eV is extrapolated to none, and the smooth cutoff's middle is 450 eV in r²SCAN, 450 eV in PBEsol and 450 eV in RPBE. The search for lower electronic states was on for these energies.", "search": "Potentials only proposed the structures. 4,760 trials, many with annealing, varied the grains' slide and the boundary's number of atoms, in repeats of up to 2 coincidence cells. Most ran on the learned potential NEP89, and the learned potential PET-MAD ranked the best. The first two searches, which were independent, ended on the same energy. r²SCAN relaxed 5 candidates, and this is the lowest that ended soundly, or the simplest within 0.003 J/m² plus 0.7% of it. The cut is the weakest that the potential found among 72 flat and wavy ones, with the two weakest compared in r²SCAN.", "lab_check": "This sort missed its lab check, of clean boundaries in metals. The median of three of our higher-energy boundaries stood for a polycrystal. The energies were measured hot, and ours are at 0 K. Works of separation are unchecked.", "our_tests": "These are of samples from all our crystals. Of 62 boundaries searched again, about three times as long and from other seeds, 4 fell by 3 to 5% in energy and no other by over 1%. In 30, grains 1.7 times as thick changed the energy by 1.3% on average (at most 6.5%), and the excess volume by 0.03 Å (10% of its mean). Relaxing 13 again, with no symmetry and the program's own tolerances and test for saddles, left 12 within 0.5%, while one grain of the other transformed. On six, VASP's r²SCAN was within 3% of our DFT code's in the work of separation, and in the energy within 4%, or 0.003 J/m² for a twin of 0.02.", "geometry": {"relation": "The upper grain is the lower one turned by 180° about the boundary's normal.", "disorientation_deg": 31.9, "lower_grain's_directions": {"x": "[001]", "y": "[2-70]"}, "r²SCAN_lattice_constants_A": [3.801, 3.801, 3.801], "in_series": ["symmetric tilt about [001], at 31.9° (the tilt angle, which is 0° on (100))"]}, "boundary_energy_J_m2": {"r²SCAN": 1.68, "PBEsol": 1.851, "RPBE": 1.507}, "work_of_separation_J_m2": {"r²SCAN": 3.91, "PBEsol": 4.2, "RPBE": 3.05}, "agreement": "The methods agree on the sign of the boundary's energy, and span 20% of r²SCAN's value. The methods agree on the sign of the work of separation, and span 29% of r²SCAN's value.", "r²SCAN_form": {"about": "A bond joins atoms within 3.24 Å. An atom is disturbed if its nearest shells, of twelve or more atoms, lie, as a root mean square, over a tenth of the shortest bond from their places in either grain. A hole's radius is the distance from its middle to the nearest nucleus. Counts are for one boundary.", "excess_volume_A3_per_A2": 0.36, "repeat_in_coincidence_cells": 1, "repeat's_area_A2": 52.6, "the_boundary's_plane_is": "no mirror or glide plane", "disturbed_atoms_per_nm2": 32.3, "net_bonds_missing_per_nm2": 20.9, "bonds_cut_in_separation_per_nm2": 39.9, "shortest_distances_A": {"bicrystal": {"Rh–Rh": 2.39}, "bulk": {"Rh–Rh": 2.69}}, "roomiest_hole's_radius_A": {"bicrystal": 2.17, "bulk": 1.9}}, "r²SCAN_sites": {"about": "The 12 most disturbed of the boundary's unlike sites, and then the bulk's.", "columns": ["element", "height_over_the_boundary_A", "in_each_repeat", "bonds", "shortest_bond_A", "mean_bond_A", "voronoi_volume_A3", "bader_charge_e"], "rows": [["Rh", 0.21, 1, 10, 2.54, 2.66, 14.2, -0.06], ["Rh", 0.21, 1, 10, 2.45, 2.58, 12.9, -0.04], ["Rh", -0.98, 1, 10, 2.45, 2.71, 15.5, -0.03], ["Rh", -0.95, 1, 10, 2.39, 2.65, 14.3, -0.03], ["Rh", 0.44, 1, 12, 2.7, 2.87, 16.6, 0.03], ["Rh", 1.43, 1, 10, 2.39, 2.61, 13.8, -0.01], ["Rh", 0.17, 1, 12, 2.66, 2.78, 15.5, -0.02], ["Rh", 1.45, 1, 10, 2.45, 2.64, 14.4, -0.01], ["Rh", 0.62, 1, 10, 2.73, 2.81, 17.4, 0.01], ["Rh", -1.46, 1, 11, 2.63, 2.74, 15.4, 0.01], ["Rh", -1.39, 1, 12, 2.55, 2.73, 14.5, 0.01], ["Rh", -2.29, 1, 10, 2.57, 2.66, 14.8, -0.01], ["Rh", "bulk", null, 12, 2.69, 2.69, 13.7, 0.0]]}, "r²SCAN_other_forms": [{"repeat_in_coincidence_cells": 1, "boundary_energy_J_m2": 1.695, "excess_volume_A3_per_A2": 0.38}, {"repeat_in_coincidence_cells": 2, "boundary_energy_J_m2": 1.702, "excess_volume_A3_per_A2": 0.33}], "r²SCAN_structure": {"about": "The relaxed bicrystal, in Cartesian Å. One boundary lies at z = 12.88, and the other at about 0.", "cell": [[3.801, 0.0, 0.0], [-1.9, 13.834, 0.0], [0.0, 0.0, 25.768]], "atoms": ["Rh 0.00 8.10 0.17", "Rh 1.90 9.95 0.21", "Rh 0.00 2.01 0.21", "Rh 1.90 0.10 0.44", "Rh 1.90 6.12 0.62", "Rh 1.90 12.23 1.43", "Rh 0.00 4.34 1.45", "Rh 0.00 10.39 1.84", "Rh 1.90 2.51 1.92", "Rh 1.90 8.45 2.20", "Rh 0.00 0.73 2.47", "Rh 0.00 6.69 2.59", "Rh 0.00 12.72 3.10", "Rh 1.90 4.87 3.18", "Rh 1.90 10.83 3.62", "Rh 0.00 3.05 3.77", "Rh 0.00 9.01 4.07", "Rh 1.90 1.23 4.31", "Rh 1.90 7.19 4.53", "Rh 1.90 13.22 4.86", "Rh 0.00 5.41 5.02", "Rh 0.00 11.38 5.42", "Rh 1.90 3.59 5.58", "Rh 1.90 9.55 5.92", "Rh 0.00 1.74 6.11", "Rh 0.00 7.73 6.37", "Rh 0.00 13.74 6.67", "Rh 1.90 5.93 6.93", "Rh 1.90 11.91 7.24", "Rh 0.00 4.11 7.39", "Rh 0.00 10.07 7.74", "Rh 1.90 2.27 7.91", "Rh 1.90 8.26 8.25", "Rh 0.00 0.45 8.47", "Rh 0.00 6.48 8.75", "Rh 0.00 12.42 9.03", "Rh 1.90 4.64 9.23", "Rh 1.90 10.58 9.59", "Rh 0.00 2.82 9.71", "Rh 0.00 8.78 10.14", "Rh 1.90 0.93 10.26", "Rh 1.90 6.97 10.60", "Rh 1.90 12.92 10.81", "Rh 0.00 5.25 11.06", "Rh 0.00 11.11 11.43", "Rh 1.90 3.27 11.50", "Rh 1.90 9.18 11.90", "Rh 0.00 1.40 11.93", "Rh 1.90 5.73 13.05", "Rh 0.00 3.88 13.09", "Rh 1.90 11.83 13.10", "Rh 0.00 13.74 13.33", "Rh 0.00 7.71 13.50", "Rh 0.00 1.61 14.31", "Rh 1.90 9.49 14.34", "Rh 1.90 3.44 14.72", "Rh 0.00 11.32 14.81", "Rh 0.00 5.39 15.09", "Rh 1.90 13.10 15.36", "Rh 1.90 7.15 15.48", "Rh 1.90 1.12 15.98", "Rh 0.00 8.96 16.06", "Rh 0.00 3.00 16.51", "Rh 1.90 10.78 16.66", "Rh 1.90 4.82 16.96", "Rh 0.00 12.60 17.19", "Rh 0.00 6.64 17.42", "Rh 0.00 0.61 17.74", "Rh 1.90 8.43 17.90", "Rh 1.90 2.45 18.30", "Rh 0.00 10.24 18.47", "Rh 0.00 4.29 18.80", "Rh 1.90 12.09 19.00", "Rh 1.90 6.10 19.25", "Rh 1.90 0.09 19.55", "Rh 0.00 7.90 19.81", "Rh 0.00 1.92 20.12", "Rh 1.90 9.72 20.27", "Rh 1.90 3.77 20.62", "Rh 0.00 11.57 20.79", "Rh 0.00 5.57 21.13", "Rh 1.90 13.39 21.36", "Rh 1.90 7.36 21.63", "Rh 1.90 1.41 21.91", "Rh 0.00 9.20 22.11", "Rh 0.00 3.25 22.47", "Rh 1.90 11.01 22.60", "Rh 1.90 5.05 23.03", "Rh 0.00 12.90 23.15", "Rh 0.00 6.87 23.48", "Rh 0.00 0.91 23.69", "Rh 1.90 8.58 23.94", "Rh 1.90 2.72 24.31", "Rh 0.00 10.56 24.38", "Rh 0.00 4.66 24.79", "Rh 1.90 12.43 24.81"]}, "notes_on_the_results": {"doubts": ["In r²SCAN the cleaved cell is spin-polarised."]}, "run_times": ["search for the boundary's low forms, on the learned potential NEP89 (in LAMMPS) and the learned potential PET-MAD, 4 runs: 425 to 1,266 s each on 16 vCPUs (AMD EPYC, Intel Xeon).", "r²SCAN relaxation of the bulk, in our DFT code (1 atoms): 15 s on 16 vCPUs (AMD EPYC).", "r²SCAN relaxation of one form of the boundary, with single points of it and of the perfect crystal, in our DFT code, 3 runs (92 to 96 atoms): 496 to 643 s each on 16 vCPUs (AMD EPYC).", "r²SCAN relaxation of one form of the boundary, with single points of it and of the perfect crystal, in our DFT code, 2 runs (182 to 186 atoms): 626 to 1,022 s each on 32 vCPUs (AMD EPYC).", "r²SCAN single points of the bicrystal and the perfect crystal, in our DFT code, 2 runs (92 to 96 atoms): 1,659 to 2,478 s each on 16 vCPUs (AMD EPYC, Intel Xeon).", "search for the weakest cut, on the learned potential PET-MAD (96 atoms): 68 s on 16 vCPUs (Intel Xeon).", "r²SCAN relaxation and single point of the cleaved cell, in our DFT code, 2 runs (96 atoms): 2,907 to 6,581 s each on 32 vCPUs (AMD EPYC).", "PBEsol relaxation of the bulk, in our DFT code (1 atoms): 12 s on 16 vCPUs (AMD EPYC).", "PBEsol single points of the bicrystal and the perfect crystal, in our DFT code (96 atoms): 972 s on 16 vCPUs (AMD EPYC).", "PBEsol single point of the cleaved cell, in our DFT code (96 atoms): 536 s on 32 vCPUs (Intel Xeon).", "RPBE relaxation of the bulk, in our DFT code (1 atoms): 13 s on 16 vCPUs (AMD EPYC).", "RPBE single points of the bicrystal and the perfect crystal, in our DFT code (96 atoms): 2,055 s on 16 vCPUs (Intel Xeon).", "RPBE single point of the cleaved cell, in our DFT code (96 atoms): 657 s on 32 vCPUs (AMD EPYC).", "r²SCAN single points of the bicrystal and the perfect crystal, in our DFT code (186 atoms): 3,728 s on 32 vCPUs (AMD EPYC)."]}